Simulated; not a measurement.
{"formula": "Ag2ZnAlSe4", "space_group": "I-4", "property": "plasma frequency and Fermi velocity", "method": {"name": "r²SCAN+rVV10", "program": "The DFT code and BoltzTraP2 26.3.1", "known_error": "In our tests on 28 metals, its plasma frequencies missed the measured ones by 13% in the median and were mostly too high, most of all in the magnets Fe and FeSn, at 1.7 and 2.6 times the measured."}, "notes": ["BoltzTraP2 interpolated the bands from 150 irreducible k-points. The sums over the Fermi surface are at 300 K, without spin–orbit coupling. The plasma frequency is Drude's, unscreened. All electrons are taken to have one mean free path λ, which isn't calculated. Correlations that make electrons heavier are left out."], "structure": {"cell": {"a": 5.944, "c": 10.908}, "sites": [["Ag", "2a", 0, 0, 0], ["Ag", "2c", 0, 0.5, 0.25], ["Zn", "2b", 0, 0, 0.5], ["Al", "2d", 0, 0.5, 0.75], ["Se", "8g", 0.2225, 0.2538, 0.6264]], "relaxed_in": "r²SCAN+rVV10", "starting_structure": "a calculated one from the Alexandria database"}, "values": {"plasma_frequency_eV": 2.03, "rms_fermi_velocity_1e5_m_per_s": 2.18, "resistivity_times_mean_free_path_1e-16_ohm_m2": 29.1, "lowest_plasma_frequency_eV": 1.92, "highest_plasma_frequency_eV": 2.08, "resistivity_times_mean_free_path_along_best_axis_1e-16_ohm_m2": 26.4, "resistivity_times_mean_free_path_along_worst_axis_1e-16_ohm_m2": 36.6}, "ground_state": {"method": "r²SCAN+rVV10", "program": "dft", "energy_above_hull_meV_per_atom": 71, "magnetic_order": "none"}, "notes_on_the_results": {"notes": ["The plasma frequency is 2.08 eV in the ab plane and 1.92 along c, with a root mean square of 2.03. On their own k-mesh, these sums have 0.80 states per eV and atom at the Fermi level.", "The resistivity times λ is 26.4 × 10⁻¹⁶ Ω m² in the ab plane and 36.6 along c, with a harmonic mean of 29.1."]}, "run_times": {"this_property": ["r²SCAN+rVV10 single point with band energies, 3 runs (8 atoms, 245 k-points): from 11 s (bands at 67 k-points) to 22 s (bands at 320 k-points) on 16 vCPUs (AMD EPYC), summing to 46 s.", "BoltzTraP2, band interpolation and Boltzmann transport, 2 runs (8 atoms, 3 bands): 2 s (67 irreducible k-points) and 2 s (150 irreducible k-points) on 4 vCPUs (AMD EPYC).", "Together these used 13 vCPU-minutes."]}}